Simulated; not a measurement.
{"series": "Selective deposition: HfCl₄ [hafnium tetrachloride], after hexyne [3-hexyne], on two surfaces. The first is bare Cu(111), and the second is each member in turn", "what_changes": "the second surface", "about": "These values are gathered from the members' own records, and the series may have further members that aren't given here. A pair of members is compared in the methods that have both. The methods disagree on it if two put it in opposite orders, each by more than any stated margin, and it's otherwise too close to tell if one is within that margin. Signs are counted likewise. A percentage is null where the mean size is within the margin. Agreement between methods doesn't show that they're right.", "quantities": [{"quantity": "the inhibitor's binding energy on the first clean surface less that on the second, in eV, which is negative where the first binds it more strongly", "methods_and_checks": ["Plane-wave PAW DFT, on periodic slabs. Learned potentials quenched any glass and proposed the poses and paths, and r²SCAN+rVV10 refined the lowest, so it gives the structures, bond lengths and charges. The other functionals' energies are single points on those structures, with hybrids only where the slab has a gap. A lower pose or path may exist, and only a few sorts of first reaction were searched. This method's transition states missed our check against measurements: r²SCAN+rVV10 put 18 of 19, mostly of small molecules on silicon and metals, lower against the gas than experiments do, and was off by 0.38 eV on average (76% of their mean size, or 3.7 decades in a rate at 250 °C), and rev-vdW-DF2 by 0.30 eV (59%). A second check judged r²SCAN+rVV10's mean errors by pass marks that we fixed beforehand. Its measurements are mostly of small molecules, and its desorptions mostly of weakly bound ones, near 200 K. The 55 free-energy barriers to desorption from metals were 22% off, mostly too high, which passes, but is no better than guessing one value for all (rev-vdW-DF2 was 30% off, mostly too low, and misses). Without Au and Ag r²SCAN+rVV10's error is 32%, which would miss. The 31 on bare oxides and graphite were 18% off, which passes (rev-vdW-DF2 was 29% off, and misses). The 20 prefactors of desorption were 1.5 decades off, mostly too high, which only just passes, but is no better than guessing one value for all. The 16 free-energy barriers to a first reaction on metals were 26% off, mostly too low, which misses (rev-vdW-DF2 was 26% off, mostly too low, and misses). The 14 free-energy barriers to a layer's decomposition on metals were 51% off, mostly too high, which misses, and is no better than guessing one value for all (rev-vdW-DF2 was 50% off, and misses). The worst was four times too high, in a perfect layer that left its fragments no free site, and 3 more layers gave no value. The 10 chances that a precursor reacts at a collision were 4.2 decades off, too high in 8, which misses, and is no better than guessing one value for all (rev-vdW-DF2 was 4.0 decades off, too high in 8, and misses). About half of those references are our estimates from the dose that saturates a face, whereas the calculation is for its best site. The 12 chances that H₂ or CH₄ reacts at a collision with a metal were 1.6 decades off, too high in 12, which passes (rev-vdW-DF2 was 1.0 decades off, too high in 10, and passes). The 43 full layers' densities were 27% off, which misses. On metals the outcome was right for 42 of 43 molecules that react on heating, and 18 of 27 that leave whole, which misses. Another 5 of its slowest cases hadn't ended. No rate was checked for a precursor of Mo, Ru or Hf, on a native oxide, or for any precursor on a layer. These are calculated steps on ideal slabs, and no forecast of whether or where a film grows, even where the methods agree. A rule that we built on such steps called 22 of 50 published cases of selective deposition rightly (44%), where always saying “no selectivity” gets 25."], "members": [{"member": "AlN(0001), with NH₂ on three in four of the top Al atoms and NH₃ on the rest", "r²SCAN+rVV10": -1.36, "rev-vdW-DF2": -0.94, "optB88-vdW": -0.7}, {"member": "amorphous Al₂O₃ with 7.2 OH per nm²", "note": "Its binding on Al₂O₃ has these doubts. One of the face's protons moved to, or well towards, another atom under the bound molecule. The binding includes that, and no barrier to it was searched for.", "r²SCAN+rVV10": -1.06, "rev-vdW-DF2": -0.71, "optB88-vdW": -0.45}, {"member": "amorphous HfO₂ with 6.7 OH per nm²", "r²SCAN+rVV10": -0.95, "rev-vdW-DF2": -0.64, "optB88-vdW": -0.35}, {"member": "amorphous SiO₂ with 4.1 OH per nm²", "r²SCAN+rVV10": -1.02, "rev-vdW-DF2": -0.59, "optB88-vdW": -0.35}, {"member": "amorphous Ta₂O₅ with 4.7 OH per nm²", "r²SCAN+rVV10": -0.91, "rev-vdW-DF2": -0.53, "optB88-vdW": -0.26}, {"member": "amorphous TiO₂ with 4.1 OH per nm²", "r²SCAN+rVV10": -0.96, "rev-vdW-DF2": -0.58, "optB88-vdW": -0.27}, {"member": "hydroxylated monoclinic ZrO₂(-111), with 4.5 bridging OH per nm²", "r²SCAN+rVV10": -1.09, "rev-vdW-DF2": -0.74, "optB88-vdW": -0.47}, {"member": "methylated amorphous SiO₂ (a model of SiOCH), with 2.8 Si–CH₃ and 1.4 OH per nm²", "r²SCAN+rVV10": -1.14, "rev-vdW-DF2": -0.69, "optB88-vdW": -0.41}, {"member": "β-Si₃N₄(0001) with 6.0 OH and 6.0 NH per nm²", "r²SCAN+rVV10": -1.25, "rev-vdW-DF2": -0.84, "optB88-vdW": -0.61}], "agreement": {"margin": 0.05, "all methods": {"on_each_member's_sign": {"agree": 9, "disagree": 0}, "on_each_pair's_order": {"agree": 26, "disagree": 0, "too_close_to_tell": 10}}, "rev-vdW-DF2 against r²SCAN+rVV10": {"on_each_member's_sign": {"agree": 9, "disagree": 0}, "on_each_pair's_order": {"agree": 26, "disagree": 0, "too_close_to_tell": 10}, "mean_difference": 0.387, "mean_absolute_difference_as_percent_of_the_mean_size": 35.7, "mean_absolute_difference_in_changes_between_members_as_percent_of_their_mean_size": 31.0}, "optB88-vdW against r²SCAN+rVV10": {"on_each_member's_sign": {"agree": 9, "disagree": 0}, "on_each_pair's_order": {"agree": 28, "disagree": 0, "too_close_to_tell": 8}, "mean_difference": 0.652, "mean_absolute_difference_as_percent_of_the_mean_size": 60.3, "mean_absolute_difference_in_changes_between_members_as_percent_of_their_mean_size": 28.1}}}]}